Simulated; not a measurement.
{"step": "a step that breaks Hf5–O120, Hf8–O213, Hf8–H227, Hf20–H226, Hf21–O203 and Hf25–O199 and forms Hf8–H226, Hf24–H226, Hf25–O195 and Hf31–H227, which the search gave in place of the O vacancy + H₂ → 2 H on its cations", "site": "a vacancy of O", "place": "1.8 Å into the amorphous HfO₂ from interface 1, amorphous HfO₂ under amorphous SiO₂", "stack": "amorphous HfO₂ on amorphous SiO₂ (model 2)", "model": "The clean cell has 225 atoms and is 11.0 × 11.0 Å in the plane. It repeats 12 Å of amorphous HfO₂ and 13 Å of amorphous SiO₂, with no vacuum. The periodic stack has 12 Å of amorphous HfO₂ and 13 Å of amorphous SiO₂, with two abrupt interfaces and no hydrogen. Both glasses were melted and quenched together, with walls to keep their cations from mixing, on the learned potential NEP89, and then annealed on the learned potential PET-MAD, while a restraint kept the layers from polarising along the normal. This one was chosen from 12 that r²SCAN relaxed, by their energies, gaps, built-in fields and odd coordinations. r²SCAN aged it by keeping whichever of 630 local disturbances lowered it, and relaxed its atoms and its period at a fixed area. It is one model of many possible local structures.", "method": "Plane-wave PAW DFT in our DFT code, with waves that fade out about a cutoff of 510 eV and end at 561, the one k-point (¼, ¼, ¼) and 0.01 eV of Gaussian smearing. A model of springs sketched routes for this step, with its possible partners and the sides from which they meet. PET-MAD and another learned potential followed those, and proposed 2 routes. The meta-GGA r²SCAN took a single point at each one's top, and relaxed the ends of each, with all atoms free in a fixed lattice. It ran a climbing-image nudged elastic band of five inner images on 1 of them. The screened hybrid HSE06 then relaxed that route's ends and band again. The values in the double range-separated hybrid HISS are single points on HSE06's structures. The values in r²SCAN+rVV10 and the GGA RPBE are single points on r²SCAN's structures. The periodic images of each stage's fitted dipole are removed by this study's own model of layered dielectrics. Every functional's start, top and end were solved with a search for lower electronic states. This is one step at one site of one model, and another mechanism can be lower. The energies have no vibrations, tunnelling or temperature.", "known_errors": "Against 10 measured activation energies of H₂'s reaction with dangling bonds and of the H's loss, with zero-point terms, HSE06 was 0.35 eV off on average (16% of their size). That missed our marks, but beat predicting no change between like cases. The others' mean misses were: HISS 0.36 eV (17%), r²SCAN 0.39 eV (18%). At the Si and Ge of a channel, its barriers counted from H₂ in the gas were on average 0.33 eV too low (21%), and its energies to free an H atom 0.48 eV too high (18%). Some of the measured barriers count from H₂ dissolved in the oxide, which could move that first error by 0.1 eV (6%) either way. Those are all in Si, SiGe, SiC or SiO₂, and no other material's, passivant's or step's energy was checked. In 162 cases drawn at random, a wider search from another seed found a top over 0.1 eV lower in r²SCAN for 11, by up to 1.05 eV (65% of its barrier). In 124 cases, VASP's r²SCAN barrier on the same structures differed by 0.01 eV on average (0.9%). A site alone was relaxed once from the clean stack's structure, with no search for lower forms. ", "notes": ["The path was begun for the named step, so a more direct one between these ends can be much lower.", "In HSE06 and r²SCAN the step between the relaxed ends differs from its name, as H226–H227 is parted at both ends.", "The two paths differ in whether Hf5–O86 changes, so some of the functionals' spread may come from that."], "conventions": "The reaction energy is the end's less the start's. Each is this route's own local minimum, with the reactants or the products side by side, and their lowest form can lie well under it. Atoms keep their numbers in the clean stack, but for added ones and the site's own H, which follow those, and z runs across the layers. Each near atom is given in one periodic image, so a bond may cross the cell's edge. An IAO charge is an atom's charge in our DFT code's intrinsic atomic orbitals.", "bonds_in_HSE06": {"broken": ["Hf5–O120", "Hf8–O213", "Hf8–H227", "Hf20–H226", "Hf21–O203", "Hf25–O199"], "formed": ["Hf8–H226", "Hf24–H226", "Hf25–O195", "Hf31–H227"]}, "barrier_eV": {"HISS": 0.58, "r²SCAN": 0.5, "r²SCAN+rVV10": 0.5, "RPBE": 0.43}, "reverse_barrier_eV": {"HSE06": 1.31, "HISS": 1.38, "r²SCAN": 1.26, "r²SCAN+rVV10": 1.25, "RPBE": 1.01}, "reaction_energy_eV": {"HSE06": -0.79, "HISS": -0.8, "r²SCAN": -0.75, "r²SCAN+rVV10": -0.74, "RPBE": -0.58}, "eV over the neutral site alone and H₂ in the gas": {"start": {"HSE06": -0.89, "HISS": -1.06, "r²SCAN": -1.02, "r²SCAN+rVV10": -1.14, "RPBE": -0.46}, "top": {"RPBE": -0.03}, "end": {"HSE06": -1.69, "HISS": -1.86, "r²SCAN": -1.77, "r²SCAN+rVV10": -1.88, "RPBE": -1.04}}, "agreement_of_the_functionals": {"spread_of_the_barrier": "0.15 eV, or 29% of HSE06's barrier", "all_give_the_reaction_energy_one_sign": true}, "paths": {"HSE06": {"distance_along_it_angstrom": [0.0, 1.43, 2.31, 3.34, 4.27, 5.19, 6.05], "uncorrected_energy_eV": [0.0, 0.27, -0.1, -0.55, -0.74, -0.8], "lengths_angstrom": {"Hf5–O120": [2.69, 3.27, 3.36, 3.38, 3.33, 3.27, 3.27], "Hf8–O213": [2.45, 2.56, 2.6, 2.4, 2.39, 2.73, 3.22], "Hf8–H226": [4.0, 3.4, 2.81, 2.25, 2.1, 2.09, 2.1], "Hf8–H227": [2.05, 2.1, 2.24, 2.78, 3.35, 3.71, 3.83], "Hf10–H227": [2.22, 2.12, 2.11, 2.03, 2.1, 2.28, 2.36], "Hf20–H226": [1.89, 2.74, 3.39, 3.77, 3.91, 4.03, 4.1], "Hf21–O203": [2.46, 2.53, 2.59, 2.53, 2.53, 2.82, 3.19], "Hf24–H226": [3.22, 2.57, 2.0, 2.0, 2.0, 2.0, 2.04], "Hf25–O195": [3.19, 3.08, 3.06, 2.97, 2.7, 2.31, 2.25], "Hf25–O199": [2.42, 2.46, 2.51, 2.65, 2.86, 3.12, 3.14], "Hf31–H227": [4.01, 3.87, 3.67, 3.12, 2.5, 2.13, 2.09], "H226–H227": [2.31, 2.13, 1.93, 2.01, 2.12, 2.21, 2.22]}}, "r²SCAN": {"distance_along_it_angstrom": [0.0, 0.87, 1.69, 2.74, 3.82, 4.93, 6.17], "uncorrected_energy_eV": [0.0, 0.26, 0.51, 0.22, -0.27, -0.65, -0.76], "lengths_angstrom": {"Hf5–O86": [3.1, 2.96, 2.83, 2.72, 2.67, 2.71, 2.8], "Hf5–O120": [2.68, 3.07, 3.28, 3.39, 3.39, 3.31, 3.3], "Hf8–O213": [2.46, 2.5, 2.58, 2.57, 2.37, 2.53, 3.2], "Hf8–H226": [4.0, 3.93, 3.39, 2.67, 2.19, 2.08, 2.09], "Hf8–H227": [2.04, 2.06, 2.1, 2.36, 2.96, 3.57, 3.81], "Hf10–H227": [2.22, 2.17, 2.11, 2.07, 2.02, 2.19, 2.35], "Hf20–H226": [1.88, 2.03, 2.76, 3.51, 3.8, 3.98, 4.1], "Hf21–O203": [2.45, 2.49, 2.53, 2.58, 2.49, 2.63, 3.17], "Hf24–H226": [3.22, 3.03, 2.56, 1.99, 2.01, 1.99, 2.04], "Hf25–O195": [3.2, 3.16, 3.08, 3.03, 2.92, 2.43, 2.26], "Hf25–O199": [2.44, 2.45, 2.48, 2.57, 2.71, 3.03, 3.16], "Hf31–H227": [4.0, 3.96, 3.87, 3.55, 2.94, 2.24, 2.09], "H226–H227": [2.33, 2.4, 2.13, 1.95, 2.02, 2.18, 2.22]}}}, "hydrogen's_vibrations_in_r²SCAN": {"moving_atoms_with_all_others_held": ["H226", "H227"], "harmonic_modes_per_cm": {"start": [794, 1052, 1099, 1272, 1569, 1587], "top": [431, 837, 1066, 1277, 1345, 1566], "end": [729, 923, 1211, 1249, 1354, 1427], "H₂ in the gas": [4437]}, "note": "The top's unstable mode needs atoms that are held here, so it isn't among these, and the top's zero-point term keeps a mode too many.", "zero_point_energy_to_add_eV": {"barrier": {"H": -0.053, "D": -0.037}, "top_over_H₂_in_the_gas": {"H": 0.13, "D": 0.09}, "reverse_barrier": {"H": -0.023, "D": -0.016}, "reaction_energy": {"H": -0.03, "D": -0.021}}}, "rates": {"about": "Estimates as (kT/h) exp(−barrier/kT), with any zero-point term above, and with no entropy or tunnelling. They are for atoms that already lie as at that end, so the supply of a reactant isn't in them. A barrier under 0.15 eV has none, nor has a path with no top between its ends, or an end that is held or that lies over a dip. The isotope ratio is from the harmonic partition functions of the modes above. An error of 0.1 eV is a factor of 18 at 125 °C, and of 6 at 400 °C.", "forward at 125 °C": {"log10_per_second": {"HSE06": 7.0, "HISS": 6.2, "r²SCAN": 7.3, "r²SCAN+rVV10": 7.3, "RPBE": 8.1}, "spread_in_decades": 1.9, "rate_over_that_with_D_for_every_moving_H": 1.4}, "forward at 400 °C": {"log10_per_second": {"HSE06": 9.7, "HISS": 9.2, "r²SCAN": 9.8, "r²SCAN+rVV10": 9.8, "RPBE": 10.3}, "spread_in_decades": 1.1, "rate_over_that_with_D_for_every_moving_H": 1.1}, "reverse at 125 °C": {"log10_per_second": {"HSE06": -3.4, "HISS": -4.3, "r²SCAN": -2.7, "r²SCAN+rVV10": -2.6, "RPBE": 0.4}, "spread_in_decades": 4.7, "rate_over_that_with_D_for_every_moving_H": 1.1}, "reverse at 400 °C": {"log10_per_second": {"HSE06": 3.5, "HISS": 3.0, "r²SCAN": 3.9, "r²SCAN+rVV10": 4.0, "RPBE": 5.8}, "spread_in_decades": 2.8, "rate_over_that_with_D_for_every_moving_H": 1.0}}, "electrons_in_HSE06": {"gap of amorphous HfO₂, eV": 5.55, "start": {"iao_charges": {"H226": -0.24, "H227": -0.3, "Hf10": 1.49, "Hf24": 1.49, "Hf8": 1.59}, "localised orbitals over the valence edge of amorphous HfO₂": [{"eV": 0.91, "spin": "both", "filling": 1.0, "largest_shares": {"H226": 0.42, "O120": 0.1, "O42": 0.08, "Hf20": 0.07}}]}, "top": {"iao_charges": {"H226": -0.29, "H227": -0.3, "Hf10": 1.53, "Hf24": 1.46, "Hf8": 1.6}, "localised orbitals over the valence edge of amorphous HfO₂": [{"eV": 1.21, "spin": "both", "filling": 1.0, "largest_shares": {"H226": 0.41, "O53": 0.11, "O84": 0.07, "H227": 0.07}}, {"eV": 5.61, "spin": "both", "filling": 0.0, "largest_shares": {"Hf24": 0.1, "Hf14": 0.09, "Hf37": 0.05, "Hf20": 0.05}}]}, "end": {"iao_charges": {"H226": -0.29, "H227": -0.26, "Hf10": 1.47, "Hf24": 1.42, "Hf8": 1.59}, "localised orbitals over the valence edge of amorphous HfO₂": [{"eV": 0.61, "spin": "both", "filling": 1.0, "largest_shares": {"H227": 0.35, "O162": 0.12, "O168": 0.09, "O218": 0.08}}]}}, "ends_in_HSE06": {"start": [{"atom": "H226", "bonds_angstrom": {"Hf20": 1.888, "Hf10": 2.111}, "bond_angles_degrees": [99.9]}, {"atom": "H227", "bonds_angstrom": {"Hf24": 1.983, "Hf8": 2.048, "Hf10": 2.22}, "bond_angles_degrees": [117.6, 118.3, 120.7]}, {"atom": "Hf10", "bonds_angstrom": {"O195": 2.028, "O42": 2.09, "O213": 2.098, "H226": 2.111, "O168": 2.201, "O120": 2.206, "H227": 2.22, "O218": 2.263}}, {"atom": "Hf24", "bonds_angstrom": {"O85": 1.978, "H227": 1.983, "O162": 2.06, "O218": 2.152, "O53": 2.169, "O176": 2.208, "O158": 2.231}}, {"atom": "Hf8", "bonds_angstrom": {"O110": 2.014, "H227": 2.048, "O164": 2.088, "O224": 2.117, "O176": 2.18, "O203": 2.188, "O213": 2.455}}], "end": [{"atom": "H226", "bonds_angstrom": {"Hf24": 2.039, "Hf10": 2.066, "Hf8": 2.099}, "bond_angles_degrees": [110.8, 114.9, 130.4]}, {"atom": "H227", "bonds_angstrom": {"Hf31": 2.088, "Hf24": 2.09, "Hf10": 2.361}, "bond_angles_degrees": [94.8, 98.6, 101.3]}, {"atom": "Hf10", "bonds_angstrom": {"O213": 1.98, "O168": 2.061, "H226": 2.066, "O42": 2.13, "O195": 2.136, "O120": 2.17, "O218": 2.252, "H227": 2.361}}, {"atom": "Hf24", "bonds_angstrom": {"O85": 2.028, "H226": 2.039, "H227": 2.09, "O162": 2.106, "O176": 2.19, "O158": 2.199, "O218": 2.215, "O53": 2.22}}, {"atom": "Hf8", "bonds_angstrom": {"O110": 2.014, "O203": 2.03, "O164": 2.036, "H226": 2.099, "O224": 2.118, "O176": 2.174}}]}, "near_atoms_in_HSE06_angstrom": {"start": {"H227": [-0.19, 0.28, -0.22], "Hf24": [0.03, -0.96, -1.75], "Hf8": [-1.73, -0.08, 1.08], "Hf10": [1.56, 1.5, 0.41], "H226": [0.54, 2.18, -1.31], "O213": [0.49, 0.54, 1.93], "O176": [-1.74, -1.52, -0.56], "O218": [1.71, 0.36, -1.55], "O203": [-0.53, -1.71, 1.92], "O224": [-2.18, 1.64, -0.07], "O162": [0.6, -2.68, -0.75], "Si139": [0.7, -0.9, 2.65], "O42": [0.21, 3.05, 0.78], "O53": [-0.93, 0.62, -2.87], "O168": [3.39, 0.27, 0.3], "Hf14": [-2.32, 1.8, -2.16], "O212": [2.19, -1.52, 2.34], "Hf21": [-0.86, -3.61, 0.4], "O158": [1.83, -1.81, -2.77], "O120": [2.49, 3.18, -0.67], "O110": [-2.44, 0.67, 2.8], "Hf31": [3.44, -0.79, -1.55], "O164": [-3.74, -0.53, 0.73], "O85": [-0.78, -1.94, -3.27], "O195": [2.68, 2.34, 1.87], "Hf20": [1.99, 2.33, -2.51], "Hf15": [-3.78, -1.63, -1.03], "O84": [-1.44, 3.63, -1.7], "O199": [0.91, -4.16, 1.43], "O169": [3.55, -2.65, -0.87], "O190": [1.06, 1.6, -4.3], "Hf25": [1.28, 4.74, 0.3], "O175": [0.89, 3.83, -3.36], "Hf39": [0.86, -2.41, -4.58], "Hf5": [4.95, 3.45, -1.72]}, "top, those over 0.1 Å from the start": {"H227": [0.0, 0.0, 0.0], "H226": [-0.21, 1.62, -1.37], "O213": [0.5, 0.61, 2.08], "O218": [1.73, 0.47, -1.59], "O42": [0.11, 3.01, 0.79], "O53": [-0.94, 0.4, -3.13], "Hf14": [-2.02, 1.74, -2.15], "O120": [2.07, 3.1, -0.77], "O85": [-0.73, -2.07, -3.21], "O195": [2.67, 2.43, 1.75], "Hf20": [2.14, 2.33, -2.6], "Hf25": [1.17, 4.72, 0.32], "Hf5": [5.16, 3.48, -1.77]}, "end, those over 0.1 Å from the start": {"H227": [1.6, -0.99, -0.2], "Hf24": [0.08, -1.01, -1.63], "Hf8": [-1.87, -0.05, 1.1], "Hf10": [1.57, 1.31, 0.33], "H226": [-0.19, 0.32, -0.1], "O213": [1.06, 0.75, 2.16], "O218": [1.64, 0.56, -1.79], "O203": [-0.57, -1.22, 2.13], "O224": [-2.33, 1.62, -0.12], "O162": [0.45, -2.93, -0.86], "Si139": [0.79, -0.67, 2.83], "O42": [0.04, 2.78, 0.57], "O168": [3.44, 0.44, 0.26], "Hf14": [-2.36, 1.71, -2.2], "O212": [2.15, -1.56, 2.59], "Hf21": [-0.88, -3.84, 0.34], "O158": [1.82, -1.86, -2.67], "O120": [2.01, 2.97, -1.0], "O110": [-2.55, 0.84, 2.77], "Hf31": [3.3, -0.86, -1.41], "O164": [-3.8, -0.61, 0.77], "O195": [2.56, 2.91, 1.35], "Hf20": [2.18, 2.28, -2.81], "O84": [-1.41, 3.5, -1.78], "O199": [0.65, -3.83, 1.67], "O169": [3.51, -2.77, -0.83], "O190": [0.89, 1.57, -4.4], "Hf25": [1.31, 4.43, 0.27], "O175": [1.02, 3.81, -3.5], "Hf5": [5.15, 3.42, -1.79]}}, "other_routes_in_r²SCAN": ["Its start relaxed to the end's bonds, or most of the way."], "run_times": ["r²SCAN relaxation in our DFT code (225 atoms): 92 s on 16 vCPUs (AMD EPYC).", "r²SCAN single point with a search for lower states in our DFT code, 5 runs (224 to 226 atoms): 206 to 912 s each on 16 vCPUs (AMD EPYC, Intel Xeon).", "sketches of the reaction's routes from a model of springs: 3 s on 2 vCPUs (AMD EPYC).", "searches for saddles and their ends with a learned potential, and not DFT (226 atoms): 28 s on one shared H100.", "search of the reaction's routes with the learned potential PET-MAD (226 atoms): 907 s on 16 vCPUs (Intel Xeon).", "r²SCAN single point in our DFT code, 2 runs (226 atoms): 111 to 244 s each on 16 vCPUs (Intel Xeon).", "r²SCAN relaxation of a reaction's end in our DFT code, 6 runs (224 to 226 atoms): 197 to 506 s each on 16 vCPUs (AMD EPYC, AMD EPYC 9755, Intel Xeon, Intel Xeon 6975P-C).", "r²SCAN elastic band in our DFT code (226 atoms): 1,157 s on 16 vCPUs (Intel Xeon).", "HSE06 relaxation in our DFT code (225 atoms): 489 s on 16 vCPUs (AMD EPYC).", "HSE06 single point with a search for lower states in our DFT code (225 atoms): 54 s on one H200.", "HSE06 relaxation of a reaction's end in our DFT code, 2 runs (226 atoms): 396 to 499 s each on 16 vCPUs (AMD EPYC).", "HSE06 elastic band in our DFT code (226 atoms): 2,227 s on 32 vCPUs (AMD EPYC).", "HSE06 single point with a search for lower states in our DFT code, 4 runs (224 to 226 atoms): 49 to 52 s each on one H100.", "HSE06 relaxation of a reaction's end in our DFT code (224 atoms): 20 s on one H100.", "HISS single point with a search for lower states in our DFT code, 4 runs (224 to 226 atoms): 66 to 71 s each on one H100.", "HISS single point with a search for lower states in our DFT code (225 atoms): 68 s on one H200.", "RPBE single point with a search for lower states in our DFT code, 5 runs (224 to 226 atoms): 99 to 276 s each on 16 vCPUs (AMD EPYC, Intel Xeon).", "r²SCAN+rVV10 single point with a search for lower states in our DFT code, 5 runs (224 to 226 atoms): 146 to 699 s each on 16 vCPUs (AMD EPYC, Intel Xeon).", "r²SCAN displacements of hydrogen in our DFT code, 3 runs (226 atoms): 366 to 1,064 s each on 16 vCPUs (AMD EPYC, Intel Xeon)."]}